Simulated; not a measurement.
{"formula": "LiCl", "space_group": "Fm-3m", "property": "relaxed structure and ground state", "method": {"name": "PBEsol", "program": "dft", "in_general": "The crystal is relaxed with density functional theory in a plane-wave PAW code, using PBEsol, a GGA functional, with spin. DFT starts from a learned potential's guess (PET-MAD or PET-OMat) where that lies near the starting structure, and from the starting structure too where the guess goes far. A few collinear magnetic orders are tried wherever a moment survives, and the relaxation keeps the starting symmetry unless such an order lowers it. All this is at 0 K, for perfectly ordered crystals, without zero-point energy, spin–orbit coupling, a Hubbard U or long-range dispersion forces."}, "structure": {"cell": {"a": 5.063}, "sites": [["Li", "4a", 0, 0, 0], ["Cl", "4b", 0.5, 0.5, 0.5]], "relaxed_in": "PBEsol", "starting_structure": "a measured one from the Crystallography Open Database", "before_relaxation": {"space_group": "Fm-3m", "cell": {"a": 5.143}, "sites": [["Li", "4a", 0, 0, 0], ["Cl", "4b", 0.5, 0.5, 0.5]]}}, "values": {"volume_Å3_per_atom": 16.23, "density_g_per_cm3": 2.17, "formation_energy_eV_per_atom": -1.886, "band_gap_eV": 6.35, "least_direct_gap_eV": 6.35, "magnetic_order": "none"}, "measured": ["Measured at an unlisted temperature: a = 5.143 Å (Physikalische Zeitschrift 24, 209, 1923; COD 1010326). Cells that old were often given in kX units, and so may be 0.2% too short. The relaxed volume is 4.6% smaller."], "notes_on_the_results": {"notes": ["Relaxed LiCl: space group Fm-3m, 2 atoms in the primitive cell, 16.23 Å³ per atom, 2.17 g/cm³", "Neighbours: Li has 6 Cl at 2.53 Å [LiCl₆ octahedron]. Cl has 6 Li at 2.53 Å. The shortest Li–Li distance is 3.58 Å.", "Formation energy: −1.886 eV per atom, from bcc Li (space group Im-3m) and Cl₂ molecules.", "Magnetism: no moments survive from a start with parallel spins.", "Band gap (PBEsol): 6.35 eV, direct, at Γ. The valence bands are as high at a point near k = (0.17, 0.17, 0), to within 0.01 eV. Here k is in the reciprocal axes of the conventional cell."]}, "run_times": {"this_calculation": ["PBEsol single point, 2 runs (2 atoms): 3 s (7×7×7 k-mesh, spin-polarised) and 3 s (11×11×11 k-mesh) on 4 vCPUs (Intel Xeon).", "PBEsol relaxation (2 atoms, 7×7×7 k-mesh, 4 steps): 5 s on 4 vCPUs (Intel Xeon).", "PBEsol single point with band energies, 2 runs (2 atoms, 7×7×7 k-mesh): 2 s (bands at 9 k-points) and 4 s (bands at 73 k-points) on 4 vCPUs (Intel Xeon).", "Together these used 68 vCPU-seconds."]}}